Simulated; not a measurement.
{"formula": "SrAl2O(BO3)2", "space_group": "R32", "property": "relaxed structure and formation energy", "method": {"name": "r²SCAN", "program": "dft", "known_error": "On oxides and halides in our tests, it missed measured formation enthalpies by 0.07 eV per atom and volumes by 1% on average. Its competing phases and elements may have used any of our builds. Put on one zero, their energies agreed within 0.13 meV per atom in nine of ten, but about one magnetic run in fifty ended in another state."}, "notes": ["A learned potential took the relaxation's first steps, and DFT finished it. No distortion of lower symmetry was looked for, except any that an order of spins or orbitals brings, so the crystal may be unstable against one.", "The hull is built from a list of measured and predicted phases of these elements, in the same method. Most of those were relaxed by a learned potential and then loosely by DFT, which in a few left the potential's cell as it was.", "A label such as O1 counts that element's sites, in the structure's order.", "The formation energy is relative to fcc Sr (ferromagnetic in r²SCAN, unlike the real metal; the moments lower that metal by about 8 meV per Sr atom), fcc Al, α-rhombohedral B and O₂ molecules.", "The gap in r²SCAN is typically 20 to 30% too narrow, by our tests."], "values": {"formation_energy_eV_per_atom": -3.064, "energy_above_hull_meV_per_atom": 23, "cohesive_energy_eV_per_atom": 6.5, "band_gap_eV": 5.28, "gap_is_direct": false, "least_direct_gap_eV": 5.3, "density_g_per_cm3": 2.73, "volume_Å3_per_atom": 13.94, "magnetic_order": "none", "dimensions_of_bonding": 3, "is_polar": false, "nearest_neighbours_Å": {"B–O": 1.37, "Al–O": 1.68, "Sr–O": 2.55}, "neighbours": {"Sr": "6 O at 2.55 Å [SrO₆ trigonal prism; 6 more O at 3.32 Å]", "Al": "4 O (1 at 1.68 and 3 at 1.77 Å) [AlO₄ tetrahedron, angles 103 to 115°]", "B": "3 O at 1.37 Å", "O1": "2 Al at 1.68 Å (180° apart)", "O2": "1 B at 1.37 Å, 1 Al at 1.77 Å (B–O–Al 135°) and 1 Sr at 2.55 Å"}, "shortest_distances_of_other_pairs_Å": {"Al–Al": 3.36, "Sr–Al": 3.67}, "lowest_mixture_of_other_formulas": [{"formula": "SrAlB3O7", "space_group": "Cmme", "share_of_atoms": 0.605, "formation_energy_eV_per_atom": -2.965, "structure_is_by_analogy": true}, {"formula": "SrAl12O19", "space_group": "P6_3/mmc", "share_of_atoms": 0.31, "formation_energy_eV_per_atom": -3.321, "structure_is_from": "the Materials Project"}, {"formula": "Sr3(BO3)2", "space_group": "R-3c", "share_of_atoms": 0.085, "formation_energy_eV_per_atom": -3.097, "structure_is_from": "the Materials Project"}], "energy_above_that_mixture_meV_per_atom": 23}, "measured": ["Measured: volume 13.84 Å³/atom (diffraction)."], "structure": {"cell": {"a": 4.903, "c": 24.115}, "sites": [["Sr", "3a", 0, 0, 0], ["Al", "6c", 0, 0, 0.4304], ["B", "6c", 0, 0, 0.2651], ["O", "3b", 0, 0, 0.5], ["O", "18f", 0.0293, 0.4211, 0.9342]], "relaxed_in": "r²SCAN", "before_relaxation": {"source": "a calculated one from the Open Quantum Materials Database", "space_group": "R32", "cell": {"a": 4.898, "c": 23.953}, "sites": [["Sr", "3a", 0, 0, 0], ["Al", "6c", 0, 0, 0.4301], ["B", "6c", 0, 0, 0.2651], ["O", "3b", 0, 0, 0.5], ["O", "18f", 0.0296, 0.4177, 0.9343]]}}, "notes_on_the_results": {"notes": ["Through its 6 O, Sr shares corners with 6 Al and 6 B. Through its 4 O, Al shares corners with 3 Sr, 1 Al (Al–O–Al 180°) and 3 B. Through its 3 O, B shares corners with 3 Sr and 3 Al.", "Another structure of this formula, a measured one (COD 1521536) in space group R-3c, lies 1 meV per atom below the crystal, which counts as a tie, and has nearly the same volume.", "The relaxed crystal is itself among the listed phases, one from the Materials Project, and the Materials Project or the COD lists a sample in its space group.", "No moments survive from a start with parallel spins.", "The band gap is indirect, from the zone-boundary point k = (0.5, 0, 0.5) to Γ. The least direct gap lies at Γ. Here k is in the reciprocal axes of the conventional cell."]}, "run_times": {"relaxation_and_ground_state": ["The learned potential PET-MAD, first guess at the structure, which DFT may not use (12 atoms): 12 s on 4 vCPUs (AMD EPYC).", "r²SCAN single point, 2 runs (12 atoms): 10 s (64 k-points, spin-polarised) and 13 s (256 k-points) on 4 vCPUs (AMD EPYC).", "r²SCAN relaxation (12 atoms, 64 k-points, 5 steps): 11 s on 4 vCPUs (AMD EPYC).", "r²SCAN single point with band energies, 2 runs (12 atoms, 64 k-points): 9 s (bands at 56 k-points) and 10 s (bands at 21 k-points) on 4 vCPUs (AMD EPYC).", "Together these used 4.3 vCPU-minutes."]}}